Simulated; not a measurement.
{"formula": "Sr2AlRuO6", "space_group": "R-3m", "property": "electric field gradients and quadrupole couplings", "method": {"name": "r²SCAN", "program": "dft", "known_error": "In our tests on 74 crystals, none a known magnet or with a U, 83 quadrupole couplings lay typically 10% from the measured ones, but small ones can be far off, and in four salts with nearly degenerate d orbitals Fe's Mössbauer splittings were mostly 1.6 to 3 times too large."}, "notes": ["The gradients are for atoms at rest. Vzz is the tensor's principal value of largest size. A coupling is the size of eQVzz/h, for the isotope's tabulated quadrupole moment Q (Stone, IAEA, INDC(NDS)-0833, 2021). A site's number counts its element's sites in the structure's order.", "The gradients are those of the magnetic state, whose order, uneven filling of the orbitals or slight distortion can give a site a gradient or an asymmetry that the structure's symmetry forbids. Where it makes a site's atoms differ, the largest is given. An NQR line leaves out the hyperfine field of that order, which would split it.", "The remaining notes are on the crystal's structure and ground state.", "r²SCAN can choose the wrong magnetic order, or give one to a crystal that really has none."], "caution": "The crystal's structure or ground state is in some doubt; see the notes after the results.", "values": {"sites": {"Sr1": {"Vzz_1e21_V_per_m2": 3.53, "asymmetry": 0.0, "isotope": "87Sr", "quadrupole_coupling_size_MHz": 26.0, "highest_NQR_line_MHz": 4.34}, "Sr2": {"Vzz_1e21_V_per_m2": -0.33, "asymmetry": 0.0, "isotope": "87Sr", "quadrupole_coupling_size_MHz": 2.47, "highest_NQR_line_MHz": 0.412}, "Al1": {"Vzz_1e21_V_per_m2": 0.34, "asymmetry": 0.0, "Vzz_axis": "along c", "isotope": "27Al", "quadrupole_coupling_size_MHz": 1.22, "highest_NQR_line_MHz": 0.367}, "Al2": {"Vzz_1e21_V_per_m2": -0.45, "asymmetry": 0.0, "Vzz_axis": "along c", "isotope": "27Al", "quadrupole_coupling_size_MHz": 1.6, "highest_NQR_line_MHz": 0.481}, "Ru": {"Vzz_1e21_V_per_m2": 0.121, "asymmetry": 0.0, "isotope": "101Ru", "quadrupole_coupling_size_MHz": 1.35, "highest_NQR_line_MHz": 0.404}, "O1": {"Vzz_1e21_V_per_m2": 7.31, "asymmetry": 0.39, "isotope": "17O", "quadrupole_coupling_size_MHz": 4.53, "highest_NQR_line_MHz": 1.32}, "O2": {"Vzz_1e21_V_per_m2": 6.38, "asymmetry": 0.02, "isotope": "17O", "quadrupole_coupling_size_MHz": 3.95, "highest_NQR_line_MHz": 1.19}}}, "structure": {"cell": {"a": 5.51, "c": 27.475}, "sites": [["Sr", "6c", 0, 0, 0.1303], ["Sr", "6c", 0, 0, 0.2835], ["Al", "3a", 0, 0, 0], ["Al", "3b", 0, 0, 0.5], ["Ru", "6c", 0, 0, 0.4085], ["O", "18h", 0.1552, 0.8448, 0.4568], ["O", "18h", 0.1627, 0.8373, 0.039]], "relaxed_in": "r²SCAN", "starting_structure": "a calculated one from the Alexandria database"}, "ground_state": {"method": "r²SCAN", "program": "dft", "energy_above_hull_meV_per_atom": 55, "magnetic_order": "antiferromagnetic"}, "notes_on_the_results": {"notes": ["By Löwdin's projections, Al1's p orbital along the axis of Vzz holds 0.44 electrons, and the two across it 0.45 each on average; Al2's p orbital along the axis of Vzz holds 0.48 electrons, and the two across it 0.46 each on average. These counts move charge from anions to cations, so they compare only between sites with like neighbours, and to about 0.03 electron. In our tests an imbalance of under 0.2 electron followed the gradient poorly.", "The remaining notes are on the crystal's structure and ground state.", "The crystal lies 55 meV per atom above another structure of this formula, one from Alexandria in space group Fm-3m.", "Without a U, the gap in r²SCAN of a compound with moments on an open d shell can be several times too narrow.", "The ground state leaves out spin–orbit coupling, which is strong on Ru, and can change or remove the moments, and with them the order and any gap."]}, "run_times": {"this_property": ["r²SCAN single point with electric field gradients (20 atoms, 196 k-points, spin-polarised): 23 s on 16 vCPUs (AMD EPYC).", "r²SCAN single point (20 atoms, 196 k-points, spin-polarised): 15 s on 16 vCPUs (AMD EPYC).", "Together these used 10 vCPU-minutes."]}}